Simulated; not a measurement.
{"formula": "C12H4N2S2", "space_group": "P-1", "property": "effective masses", "method": {"name": "r²SCAN+rVV10 without spin–orbit coupling or phonons, as the bare bands' conductivity masses, averaged over each edge's carriers at 300 K", "program": "The DFT code and BoltzTraP2 26.3.1"}, "notes": ["A carrier's mass is the harmonic mean over directions.", "The distance to the next band is the least at one k-point, among the states within 0.1 eV of the edge.", "Values are capped at 50 mₑ. A heavier mass is only rough, and the interpolation's noise can make it far too light.", "Coordinates of k are in the reciprocal axes of the conventional cell."], "caution": "Some of these results are doubtful; see the notes after them.", "structure": {"cell": {"a": 3.757, "b": 7.729, "c": 16.859, "alpha": 98.76, "beta": 94.82, "gamma": 95.57}, "sites": [["C", "2i", 0.0171, 0.3092, 0.1457], ["C", "2i", 0.044, 0.6246, 0.7741], ["C", "2i", 0.0743, 0.2772, 0.2855], ["C", "2i", 0.1878, 0.4687, 0.7544], ["C", "2i", 0.2029, 0.4167, 0.5932], ["C", "2i", 0.2419, 0.384, 0.6736], ["C", "2i", 0.2886, 0.2773, 0.5404], ["C", "2i", 0.2982, 0.3515, 0.8096], ["C", "2i", 0.3261, 0.3449, 0.8933], ["C", "2i", 0.3623, 0.2204, 0.6798], ["C", "2i", 0.4001, 0.2013, 0.7639], ["C", "2i", 0.4497, 0.1914, 0.9092], ["H", "2i", 0.1197, 0.5357, 0.5746], ["H", "2i", 0.2585, 0.4451, 0.9399], ["H", "2i", 0.285, 0.2619, 0.4755], ["H", "2i", 0.4995, 0.1502, 0.9671], ["N", "2i", 0.0758, 0.2539, 0.0809], ["N", "2i", 0.1806, 0.1968, 0.3333], ["S", "2i", 0.4156, 0.1079, 0.5884], ["S", "2i", 0.4702, 0.9437, 0.1769]], "relaxed_in": "r²SCAN+rVV10", "starting_structure": "a measured one from the Crystallography Open Database"}, "values": {"electron_mass_mₑ": 2.0, "electron_masses_by_direction_mₑ": {"at 13° from [1−10]": 0.96, "at 25° from [110]": 2.1, "normal to the ab plane": "over 50"}, "electron_density_of_states_mass_mₑ": 2.7, "effective_density_of_conduction_states_at_300_K_per_cm3": 1.1e+20, "conduction_bottom_at": "zone-boundary point k = (0, 0, 0.5)", "distance_to_the_next_conduction_band_eV": 0.03, "hole_mass_mₑ": 3.0, "hole_masses_by_direction_mₑ": {"along a": 1.0, "at 2° from [01−1]": "over 50", "at 22° from the normal to the ac plane": "over 50"}, "hole_density_of_states_mass_mₑ": 5.4, "effective_density_of_valence_states_at_300_K_per_cm3": 3.1e+20, "valence_top_at": "Γ", "distance_to_the_next_valence_band_eV": 0.03}, "ground_state": {"method": "r²SCAN+rVV10", "program": "dft", "energy_above_hull_meV_per_atom": 380, "magnetic_order": "none"}, "notes_on_the_results": {"notes": ["The conduction band comes within 0.02 eV of its bottom at Γ too.", "Electrons, whose edge lies at the zone-boundary point k = (0, 0, 0.5): 0.96 mₑ at 13° from [1−10], 2.15 at 25° from [110] and 690 normal to the ab plane, with a harmonic mean of 1.99. Their band comes within 0.02 eV of that edge at Γ, where the gap counts as direct. Their density-of-states mass, with all bands and valleys, is 2.67 mₑ. At the edge's own wavevector, the next band lies 0.03 eV higher. Among the states within 0.1 eV of the edge, that vertical distance is no smaller.", "Holes, whose edge lies at Γ: 1.01 mₑ along a, 150 at 2° from [01−1] and 220 at 22° from the normal to the ac plane, with a harmonic mean of 3.01. Their density-of-states mass, with all bands and valleys, is 5.35 mₑ. At the edge's own wavevector, the next band lies 0.05 eV lower. Among the states within 0.1 eV of the edge, that vertical distance falls to about 0.03 eV.", "The gap of these bands, 0.46 eV, is well under HSE06's with spin–orbit coupling, 1.00, so their edges may be other states than the real ones, or have other shapes.", "The remaining notes are on the crystal's structure and ground state.", "In r²SCAN+rVV10, a gap as narrow as this crystal's is often half the real one, or less."], "on_the_method": {"known_error": "We have no test on crystals of molecules or on bands as narrow as its holes', whose masses depend strongly on the functional, and whose real carriers often hop as small polarons."}}, "run_times": {"this_property": ["r²SCAN+rVV10 single point with band energies, 5 runs (40 atoms, 48 k-points): from 17 s (bands at 68 k-points) to 34 s (bands at 320 k-points) on 16 vCPUs (AMD EPYC), summing to 2.1 min.", "BoltzTraP2, band interpolation and Boltzmann transport (40 atoms, 4 bands, 515 irreducible k-points): 4 s on 4 vCPUs (Intel Xeon).", "Together these used 34 vCPU-minutes."]}}